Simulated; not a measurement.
{"formula": "TaCo4Zn", "space_group": "F-43m", "property": "electric field gradients and quadrupole couplings", "method": {"name": "r²SCAN", "program": "dft", "known_error": "In our tests on 74 crystals, none a known magnet or with a U, 83 quadrupole couplings lay typically 10% from the measured ones, but small ones can be far off, and in four salts with nearly degenerate d orbitals Fe's Mössbauer splittings were mostly 1.6 to 3 times too large."}, "notes": ["The gradients are for atoms at rest. Vzz is the tensor's principal value of largest size. A coupling is the size of eQVzz/h, for the isotope's tabulated quadrupole moment Q (Stone, IAEA, INDC(NDS)-0833, 2021).", "Spin–orbit coupling is left out, which can move the gradients at and beside Ta. In our tests it moved some heavy elements' by next to nothing, and Bi's in Bi₂Se₃ by over half.", "The gradients are those of the magnetic state, whose order, uneven filling of the orbitals or slight distortion can give a site a gradient or an asymmetry that the structure's symmetry forbids. Where it makes a site's atoms differ, the largest is given. An NQR line leaves out the hyperfine field of that order, which would split it.", "The remaining notes are on the crystal's structure and ground state.", "r²SCAN puts the magnetic metals Cr, Fe and Co too low in energy beside many of their compounds, so one that has been made can seem unstable, most of all where that element is among its competing phases.", "r²SCAN can give a metal moments that are too large, or that the real one lacks, and can choose the wrong order."], "values": {"sites": {"Ta": {"Vzz_1e21_V_per_m2": 0.0}, "Co": {"Vzz_1e21_V_per_m2": -5.05, "asymmetry": 0.0, "Vzz_axis": "along ⟨111⟩", "isotope": "59Co", "quadrupole_coupling_size_MHz": 51.3, "highest_NQR_line_MHz": 11.0}, "Zn": {"Vzz_1e21_V_per_m2": 0.0}}}, "structure": {"cell": {"a": 6.65}, "sites": [["Ta", "4a", 0, 0, 0], ["Co", "16e", 0.6254, 0.6254, 0.6254], ["Zn", "4c", 0.25, 0.25, 0.25]], "relaxed_in": "r²SCAN", "starting_structure": "a calculated one from the Alexandria database"}, "ground_state": {"method": "r²SCAN", "program": "dft", "energy_above_hull_meV_per_atom": 105, "magnetic_order": "ferromagnetic"}, "notes_on_the_results": {"notes": ["Among the atoms of Co, Vzz lies along 4 different directions.", "By Löwdin's projections, Co's d orbitals hold 7.83 electrons, and dxy + dx²−y² − (dxz + dyz)/2 − dz² is +0.03, with z along the axis of Vzz. These counts move charge from anions to cations, so they compare only between sites with like neighbours, and to about 0.03 electron. A positive imbalance makes Vzz more positive, but uneven p orbitals, which aren't counted, often outweigh it."]}, "run_times": {"this_property": ["r²SCAN single point with electric field gradients (6 atoms, 5,488 k-points, spin-polarised): 35 s on 16 vCPUs (AMD EPYC).", "r²SCAN single point with electric field gradients (6 atoms, 14×14×14 k-mesh, spin-polarised): 63 s on 4 vCPUs (AMD EPYC).", "r²SCAN single point (6 atoms, 12×12×12 k-mesh, spin-polarised): 51 s on 4 vCPUs (AMD EPYC).", "Together these used 17 vCPU-minutes."]}}